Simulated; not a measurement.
{"formula": "IrAs3", "space_group": "Im-3", "property": "point defect", "of": {"defect": "Si on As's site"}, "method": {"name": "HSE06 supercell at one k-point, with the atoms held where r²SCAN left them after a search in PBEsol, and corrected for its size", "program": "VASP 6.6.1, with our DFT code for the band gap and the permittivities, and pydefect 0.10.1 for the correction", "known_error": "Only two deep acceptors' levels were checked, which were 0.06 and 0.13 eV deeper than measured."}, "notes": ["Charges from +1 to −1 were calculated, in a supercell of 64 atoms whose images lie 12.0 Å apart. There, at one mean-value k-point, away from Γ, VASP relaxed eight defect structures with PBEsol, and then, with r²SCAN, the best at each charge that the defect held. A relaxation stops, often at its first step in the second functional, once it is predicted to gain under 4 meV more in the first or 8 meV in the second, and that gain is counted. One that runs out of steps may have up to 50 meV left. The size correction (after Kumagai and Oba) uses a static permittivity of 18.9, from our DFT code's perturbation theory with r²SCAN. That functional gives this crystal a direct gap of only 0.39 eV, so the permittivity is a rough one, from a coarse k-mesh that avoids the points of high symmetry.", "This method can miss carriers that trap themselves on low-spin Co in its oxides, so it may miss one on Ir here, and a shallow level may in truth be deep.", "Only the nearest neighbours are listed, so longer bonds may be left out.", "A shallow level's depth isn't the hybrid's own, since the model takes its mass and permittivity from the study in r²SCAN."], "caution": "Some of these results are doubtful; see the notes after them.", "values": {"host_band_gap_eV": 0.75, "stable_charges": [0, -1], "transition_levels": [{"charges": "0/-1", "above_valence_band_eV": 0.0, "below_conduction_band_eV": 0.75, "kind": "shallow acceptor"}]}, "structure": {"cell": {"a": 8.514}, "sites": [["Ir", "8c", 0.25, 0.25, 0.25], ["As", "24g", 0, 0.1451, 0.3479]], "relaxed_in": "r²SCAN", "starting_structure": "a measured one from the Crystallography Open Database"}, "ground_state": {"method": "r²SCAN", "program": "our DFT code", "energy_above_hull_meV_per_atom": 0, "magnetic_order": "none"}, "notes_on_the_results": {"notes": ["VASP then ran HSE06 on two of the defect's structures and on the perfect cell, with the atoms held. Those are the states that were stable in r²SCAN or might become so, and the hybrid hasn't tested any other charge. The valence-band top is the perfect cell's highest level, moved by r²SCAN's step from its k-point to the true top, and the gap of 0.8 eV is HSE06's by our DFT code. These values leave out spin–orbit coupling, which widens the ground state's gap by 0.03 eV.", "As the Fermi level rises through the gap, the defect's charge goes from 0 to −1. (0/−1) is shallow: no deeper state of its hole was found, and a hydrogen-like model with a calculated band mass of 0.089 free-electron masses binds it by under 0.01 eV. No positive state was found to be stable in the gap.", "Counting from the valence-band top, the study from r²SCAN's energies, in the same gap, has (0/−1) shallow, under 0.01 eV from the valence-band top by a hydrogen-like model.", "At a charge of −1, it has 2 Ir at 2.40 Å and 2 As at 2.43 to 2.54 Å, where As had 2 Ir at 2.45 Å and 2 As at 2.47 to 2.59 Å.", "In HSE06 some of the charge is in a band at a charge of 0, so that state is left out.", "These further numbers aren't settled. A state at a charge of 0 isn't counted, since some of the charge is in a band. If it is counted, then by HSE06's own states, at 0 and −1, (0/−1) lies 0.74 eV inside the valence band. The energy of so spread a hole depends on the cell. At its one k-point, the perfect crystal's highest filled level lies 1.03 eV below the valence-band top, and the hole gains up to 0.11 eV by exchange with itself.", "The remaining notes are on the crystal's structure and ground state.", "In r²SCAN, a gap as narrow as this crystal's is often half the real one, or less."]}, "run_times": {"this_property": ["Our DFT code, r²SCAN single point (16 atoms, 3×3×3 k-mesh): 6 s on 4 vCPUs (AMD EPYC).", "Our DFT code, HSE06 single point (16 atoms, 4×4×4 k-mesh): 39 s on 16 vCPUs (AMD EPYC).", "Our DFT code, r²SCAN single point with band energies (16 atoms, 4×4×4 k-mesh, bands at 4 k-points): 13 s on 4 vCPUs (AMD EPYC).", "Our DFT code, r²SCAN DFPT permittivity and Born charges with their ground state (16 atoms, 3×3×3 k-mesh): 4.1 min on 16 vCPUs (AMD EPYC).", "Our DFT code, r²SCAN DFPT Γ-point phonons with their ground state (16 atoms, 3×3×3 k-mesh): 8.6 min on 16 vCPUs (AMD EPYC).", "pydefect, finite-size charge corrections, 8 runs: 2 s each on 4 vCPUs (Intel Xeon), summing to 16 s.", "Its runs, timed or not, include those on the perfect crystal, and the semilocal search for the defect's structures."]}}